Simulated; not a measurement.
{"formula": "Ba2LaCu4O8", "space_group": "Cmmm", "property": "plasma frequency and Fermi velocity", "method": {"name": "r²SCAN", "program": "The DFT code and BoltzTraP2 26.3.1", "known_error": "In our tests on 28 metals, its plasma frequencies missed the measured ones by 13% in the median and were mostly too high, most of all in the magnets Fe and FeSn, at 1.7 and 2.6 times the measured."}, "notes": ["BoltzTraP2 interpolated the bands from 1166 irreducible k-points. The sums over the Fermi surface are at 300 K, without spin–orbit coupling. The plasma frequency is Drude's, unscreened. All electrons are taken to have one mean free path λ, which isn't calculated. Correlations that make electrons heavier are left out.", "These are the figures of the magnetic order that is given, and can change much with that order.", "The remaining notes are on the crystal's structure and ground state.", "Without a U, r²SCAN can turn an insulating oxide or halide with moments into a metal.", "r²SCAN can give a metal moments that are too large, or that the real one lacks, and can choose the wrong order."], "caution": "Some of these results are doubtful; see the notes after them.", "structure": {"cell": {"a": 3.891, "b": 27.331, "c": 3.931}, "sites": [["Ba", "4i", 0, 0.1371, 0], ["La", "2a", 0, 0, 0], ["Cu", "4j", 0, 0.2866, 0.5], ["Cu", "4j", 0, 0.4339, 0.5], ["O", "4i", 0, 0.4416, 0], ["O", "4j", 0, 0.0574, 0.5], ["O", "4j", 0, 0.2183, 0.5], ["O", "4j", 0, 0.3529, 0.5]], "relaxed_in": "r²SCAN", "starting_structure": "a calculated one, made by putting other elements into a structure from the Materials Project or the Crystallography Open Database and relaxing it with the learned potential PET-OMat"}, "values": {"plasma_frequency_eV": 2.2, "rms_fermi_velocity_1e5_m_per_s": 4.22, "resistivity_times_mean_free_path_1e-16_ohm_m2": 45.4, "lowest_plasma_frequency_eV": 0.46, "highest_plasma_frequency_eV": 3.72, "resistivity_times_mean_free_path_along_best_axis_1e-16_ohm_m2": 16.5, "resistivity_times_mean_free_path_along_worst_axis_1e-16_ohm_m2": 925}, "ground_state": {"method": "r²SCAN", "program": "dft", "energy_above_hull_meV_per_atom": 0, "magnetic_order": "antiferromagnetic"}, "notes_on_the_results": {"notes": ["The plasma frequency is 3.72 eV along a, 0.72 along c and 0.46 along b, with a root mean square of 2.20. On their own k-mesh, these sums have 0.15 states per eV and atom at the Fermi level.", "The resistivity times λ is 16.5 × 10⁻¹⁶ Ω m² along a, 235 along c and 925 along b, with a harmonic mean of 45.4.", "Its free electrons move almost only along one direction. Such a metal often opens a gap by a Peierls distortion, which needs a larger cell or less symmetry than the relaxation allows."]}, "run_times": {"this_property": ["r²SCAN single point with band energies, 15 runs (30 atoms, 243 k-points, spin-polarised): from 70 s (bands at 55 k-points) to 2.8 min (bands at 234 k-points) on 16 vCPUs (AMD EPYC), summing to 32 min.", "BoltzTraP2, band interpolation and Boltzmann transport, 4 runs (30 atoms, 12 bands): from 4 s (55 irreducible k-points) to 10 s (1,166 irreducible k-points) on 4 vCPUs (AMD EPYC), summing to 23 s.", "Together these used 8.5 vCPU-hours."]}}